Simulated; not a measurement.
{"formula": "Zr3Zn3N", "space_group": "Fd-3m", "property": "vacancy", "of": {"defect": "Zr vacancy", "charge": 0}, "method": {"name": "r²SCAN supercell, relaxed in a fixed cell", "program": "dft", "known_error": "In 25 pure metals the vacancy's energy was 0.3 eV from the measured one on average and up to 1.1 eV off; no alloy or metallic compound was checked, and of magnetic compounds only two oxides, whose O vacancies were 0.3 and 0.9 eV too high."}, "notes": ["It is in a supercell of 56 atoms that repeats every 8.5 Å.", "In the compound the chemical potential of Zr is at most its element's, and wherever it is lower, the vacancy costs less by as much."], "structure": {"origin_choice": 2, "cell": {"a": 12.081}, "sites": [["Zr", "48f", 0.4377, 0.125, 0.125], ["Zn", "16c", 0, 0, 0], ["Zn", "32e", 0.2051, 0.2051, 0.2051], ["N", "16d", 0.5, 0.5, 0.5]], "relaxed_in": "r²SCAN", "starting_structure": "a calculated one from the Materials Project"}, "values": {"formation_energy_with_its_atom_put_in_its_element_eV": 2.92, "the_same_with_no_atom_moved_eV": 3.28, "element_as": "ω-Zr (space group P6/mmm, lower in r²SCAN than its usual form)", "change_of_net_moment_muB": 0.0}, "ground_state": {"method": "r²SCAN", "program": "dft", "energy_above_hull_meV_per_atom": 0, "magnetic_order": "none"}, "notes_on_the_results": {"notes": ["Relaxing moves the nearest atoms: 2 N by 0.07 Å outwards on average.", "A learned potential (PET-OMat) gave DFT its first guess, and found no other low minimum by pushing the atoms around this vacancy."]}, "run_times": {"this_property": ["The learned potential PET-OMat, relaxations of a supercell with a vacancy (55 atoms, 1 defect position): 31 s on 16 vCPUs (AMD EPYC).", "r²SCAN relaxation in a fixed cell, 2 runs (25 k-points, 4 steps): 53 s (55 atoms) and 55 s (56 atoms) on 16 vCPUs (AMD EPYC).", "r²SCAN single point, 5 runs: from 24 s (28 atoms, 400 k-points) to 3.0 min (55 atoms, 200 k-points) on 16 vCPUs (AMD EPYC), summing to 6.3 min.", "r²SCAN single point (28 atoms, 50 k-points): 19 s on 4 vCPUs (AMD EPYC).", "Together these used 2.3 vCPU-hours.", "Its runs, timed or not, include those on the perfect crystal, but not any shared ones behind its element's energy."]}}